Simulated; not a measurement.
{"formula": "ScWN3", "space_group": "P2_1/m", "property": "band gap under pressure", "method": {"name": "r²SCAN, from cells of slightly less and more volume with the shape and atoms relaxed, at 0 K", "program": "dft", "known_error": "In our tests of r²SCAN on nine mostly stiff crystals without moments, the gap's dE/d ln V was on average 1.0 eV from the measured one and its dE/dP 7 meV per GPa, though a soft crystal's error per GPa can be many times that."}, "notes": ["The slopes leave out spin–orbit coupling, which can change them.", "The remaining notes are on the crystal's structure and ground state.", "The gap in r²SCAN is typically 20 to 30% too narrow, by our tests."], "structure": {"cell": {"a": 5.458, "b": 3.319, "c": 7.559, "beta": 99.1}, "sites": [["Sc", "2e", 0.2328, 0.25, 0.4198], ["W", "2e", 0.3237, 0.25, 0.8229], ["N", "2e", 0.0397, 0.25, 0.6559], ["N", "2e", 0.5338, 0.25, 0.654], ["N", "2e", 0.6948, 0.25, 0.0559]], "relaxed_in": "r²SCAN", "starting_structure": "a calculated one from the Alexandria database"}, "values": {"gap_slope_with_pressure_meV_per_GPa": 12.9, "gap_slope_with_log_volume_eV": -1.13, "least_direct_gap_slope_with_log_volume_eV": -1.13, "hydrostatic_bulk_modulus_GPa": 87.8}, "ground_state": {"method": "r²SCAN", "program": "dft", "energy_above_hull_meV_per_atom": 28, "band_gap_eV": 1.47, "band_gap_with_spin_orbit_eV": 1.47, "magnetic_order": "none"}, "notes_on_the_results": {"notes": ["With 2% less and more volume (steps of 0.02 in ln V), and the shape and atoms relaxed, the pressure changes by +1.82 and −1.69 GPa, which is a bulk modulus of 87.8 GPa. Each 1% of volume changes a by 0.23%, b by 0.27% and c by 0.63%, and the angles too.", "The r²SCAN gap changes by +25 meV when squeezed and by −20 meV when stretched, so dE/d ln V is −1.13 eV and dE/dP is 12.9 meV per GPa.", "The gap stays direct, so the least direct gap has nearly the same slope."]}, "run_times": {"this_property": ["r²SCAN relaxation in a fixed cell, 9 runs (10 atoms, 294 k-points): from 8 s (2 steps) to 19 s (6 steps) on 16 vCPUs (AMD EPYC), summing to 2.1 min.", "r²SCAN single point with band energies, 3 runs (10 atoms, 72 k-points, bands at 68 k-points): 14 s each on 4 vCPUs (AMD EPYC), summing to 42 s.", "Together these used 36 vCPU-minutes."]}}